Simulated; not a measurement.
{"formula": "RbC2N3", "space_group": "P2_1/c", "property": "effective masses", "method": {"name": "r²SCAN without spin–orbit coupling or phonons, as the bare bands' conductivity masses, averaged over each edge's carriers at 300 K", "program": "The DFT code and BoltzTraP2 26.3.1"}, "notes": ["A carrier's mass is the harmonic mean over directions.", "The distance to the next band is the least at one k-point, among the states within 0.1 eV of the edge.", "A density-of-states mass gives the effective density of states at 300 K, and can lie under the conductivity mass where a band isn't parabolic.", "Values are capped at 50 mₑ. A heavier mass is only rough, and the interpolation's noise can make it far too light.", "Coordinates of k are in the reciprocal axes of the conventional cell.", "The remaining notes are on the crystal's structure and ground state.", "The gap in r²SCAN is typically 20 to 30% too narrow, by our tests."], "caution": "Some of these results are doubtful; see the notes after them.", "values": {"electron_mass_mₑ": 12, "electron_masses_by_direction_mₑ": {"along a": 4.5, "normal to the ab plane": "over 50", "along b": "over 50"}, "electron_density_of_states_mass_mₑ": 8.7, "effective_density_of_conduction_states_at_300_K_per_cm3": 6.4e+20, "conduction_bottom_at": "zone-boundary point k = (0.5, 0, 0)", "distance_to_the_next_conduction_band_eV": 0.0, "hole_mass_mₑ": 14, "hole_masses_by_direction_mₑ": {"along a": 4.8, "normal to the ab plane": "over 50", "along b": "over 50"}, "hole_density_of_states_mass_mₑ": 13, "effective_density_of_valence_states_at_300_K_per_cm3": 1.2e+21, "valence_top_at": "zone-boundary point k = (0, 0.5, 0)", "distance_to_the_next_valence_band_eV": 0.0}, "structure": {"cell": {"a": 3.906, "b": 12.36, "c": 25.413, "beta": 97.89}, "sites": [["Rb", "4e", 0.0494, 0.1496, 0.0146], ["Rb", "4e", 0.1408, 0.589, 0.0986], ["Rb", "4e", 0.4123, 0.0065, 0.2435], ["C", "4e", 0.048, 0.715, 0.7925], ["C", "4e", 0.1905, 0.2506, 0.7923], ["C", "4e", 0.2206, 0.6479, 0.3498], ["C", "4e", 0.2663, 0.6768, 0.8778], ["C", "4e", 0.3839, 0.4993, 0.4017], ["C", "4e", 0.4577, 0.631, 0.9642], ["N", "4e", 0.091, 0.1787, 0.7563], ["N", "4e", 0.089, 0.678, 0.3004], ["N", "4e", 0.1356, 0.6384, 0.8297], ["N", "4e", 0.2544, 0.5394, 0.3565], ["N", "4e", 0.2931, 0.1895, 0.3268], ["N", "4e", 0.3145, 0.7174, 0.3903], ["N", "4e", 0.3512, 0.6004, 0.9162], ["N", "4e", 0.4453, 0.1505, 0.4908], ["N", "4e", 0.4981, 0.0457, 0.941]], "relaxed_in": "r²SCAN", "starting_structure": "a calculated one from the Materials Project"}, "ground_state": {"method": "r²SCAN", "program": "dft", "energy_above_hull_meV_per_atom": 0, "magnetic_order": "none"}, "notes_on_the_results": {"notes": ["Electrons, whose edge lies at the zone-boundary point k = (0.5, 0, 0): 4.47 mₑ along a, 50 normal to the ab plane and 71 along b, with a harmonic mean of 11.6. Their density-of-states mass, with all bands and valleys, is 8.70 mₑ. At the edge's own wavevector, the next band lies 0.02 eV higher. Among the states within 0.1 eV of the edge, that vertical distance falls to zero.", "Holes, whose edge lies at the zone-boundary point k = (0, 0.5, 0): 4.79 mₑ along a, 210 normal to the ab plane and 400 along b, with a harmonic mean of 13.9. Their density-of-states mass, with all bands and valleys, is 12.9 mₑ. Two bands meet at the edge, to within 5 meV.", "HSE06 puts the valence top at Γ, so the holes' masses may differ from these."], "on_the_method": {"known_error": "We have no test on bands as narrow as its electrons' and holes', whose masses depend strongly on the functional, and whose real carriers often hop as small polarons."}}, "run_times": {"this_property": ["r²SCAN single point with band energies, 6 runs (72 atoms, 10 k-points): from 12 s (bands at 2 k-points) to 4.5 min (bands at 320 k-points) on 16 vCPUs (AMD EPYC), summing to 11 min.", "BoltzTraP2, band interpolation and Boltzmann transport (72 atoms, 20 bands, 110 irreducible k-points): 3 s on 4 vCPUs (Intel Xeon).", "Together these used 3.0 vCPU-hours."]}}